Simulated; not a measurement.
{"formula": "Ti3C2", "space_group": "C2/m", "property": "relaxed structure and formation energy", "method": {"name": "r²SCAN", "program": "dft", "known_error": "On alloys and other crystals with few anions or none in our tests, it missed measured formation enthalpies by 0.05 eV per atom and volumes by 1.5% on average. Its competing phases and elements may have used any of our builds. Put on one zero, their energies agreed within 0.13 meV per atom in nine of ten, but about one magnetic run in fifty ended in another state."}, "notes": ["A learned potential took the relaxation's first steps, and DFT finished it. No distortion of lower symmetry was looked for, except any that an order of spins or orbitals brings, so the crystal may be unstable against one.", "The hull is built from a list of measured and predicted phases of these elements, in the same method. Most of those were relaxed by a learned potential and then loosely by DFT, which in a few left the potential's cell as it was.", "In our tests the cohesive energies of 22 transition metals missed by 0.4 eV per atom on average, and a compound carries its elements' errors in proportion.", "The states at the Fermi level are averaged over about 0.1 eV.", "A label such as Ti1 counts that element's sites, in the structure's order.", "The formation energy is relative to ω-Ti (lower in r²SCAN than its usual form) and graphite."], "values": {"formation_energy_eV_per_atom": -0.903, "energy_above_hull_meV_per_atom": 0, "cohesive_energy_eV_per_atom": 6.76, "band_gap_eV": 0.0, "states_at_fermi_level_per_eV_per_atom": 0.42, "unenhanced_sommerfeld_coefficient_mJ_per_K2_per_mol_of_atoms": 1.0, "density_g_per_cm3": 4.59, "volume_Å3_per_atom": 12.12, "magnetic_order": "none", "dimensions_of_bonding": 3, "is_polar": false, "nearest_neighbours_Å": {"Ti–C": 2.09}, "neighbours": {"Ti1": "4 C (2 at 2.12, 1 at 2.13 and 1 at 2.21 Å) and 12 Ti at 2.91 to 3.19 Å", "Ti2": "4 C (2 at 2.09, 1 at 2.15 and 1 at 2.17 Å) and 12 Ti at 2.93 to 3.28 Å", "C1": "6 Ti (4 at 2.09 and 2 at 2.21 Å)", "C2": "6 Ti (2 at 2.13 and 4 at 2.15 Å)", "C3": "6 Ti (2 at 2.09, 2 at 2.12 and 2 at 2.17 Å)"}, "lowest_mixture_of_other_formulas": [{"formula": "Ti6C5", "space_group": "C2/m", "share_of_atoms": 0.55, "formation_energy_eV_per_atom": -0.984, "structure_is_from": "Alexandria"}, {"formula": "Ti2C", "space_group": "Fd-3m", "share_of_atoms": 0.45, "formation_energy_eV_per_atom": -0.747, "structure_is_from": "the Materials Project"}], "energy_above_that_mixture_meV_per_atom": -25}, "structure": {"cell": {"a": 5.311, "b": 9.175, "c": 5.29, "beta": 109.83}, "sites": [["Ti", "4i", 0.2658, 0, 0.7571], ["Ti", "8j", 0.2473, 0.3401, 0.7666], ["C", "2a", 0, 0, 0], ["C", "2d", 0, 0.5, 0.5], ["C", "4g", 0, 0.3325, 0]], "relaxed_in": "r²SCAN", "before_relaxation": {"source": "a calculated one from the Open Quantum Materials Database", "space_group": "C2/m", "cell": {"a": 5.318, "b": 9.193, "c": 5.293, "beta": 109.83}, "sites": [["Ti", "4i", 0.2646, 0, 0.7567], ["Ti", "8j", 0.2476, 0.3397, 0.7655], ["C", "2a", 0, 0, 0], ["C", "2d", 0, 0.5, 0.5], ["C", "4g", 0, 0.3323, 0]]}}, "notes_on_the_results": {"notes": ["Through its 4 C, each Ti shares edges with 5 Ti, and corners with 10 Ti (Ti–C–Ti 93 to 180°).", "Another structure of this formula, one from Alexandria in space group Fddd, is level with the crystal, and has nearly the same volume.", "No lower state came from starting with parallel spins."]}, "run_times": {"relaxation_and_ground_state": ["The learned potential PET-MAD, first guess at the structure, which DFT may not use (10 atoms): 14 s on 4 vCPUs (AMD EPYC).", "r²SCAN single point, 2 runs (10 atoms): 10 s (80 k-points, spin-polarised) and 11 s (288 k-points, light settings) on 4 vCPUs (AMD EPYC).", "r²SCAN single point, 3 runs (10 atoms): from 7 s (288 k-points, spin-polarised, light settings) to 12 s (768 k-points) on 16 vCPUs (AMD EPYC), summing to 27 s.", "r²SCAN relaxation (10 atoms, 288 k-points, 5 steps): 11 s on 16 vCPUs (AMD EPYC).", "r²SCAN single point with band energies (10 atoms, 448 k-points, bands at 498 k-points): 17 s on 16 vCPUs (AMD EPYC).", "Together these used 17 vCPU-minutes."]}}